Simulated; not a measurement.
{"fragment": "Al(CH3)2", "formula": "AlC2H6", "covered_by": "Al*, 10 in the cell, or 9.9 a nm²", "face": "RhAl(110)", "about": "Part of a network of reactions for the thermal atomic layer deposition of RhAl on itself. The slab was cut from the crystal at rev-vdW-DF2's lattice (a = 2.990 Å), and is 6.4 Å thick, with its lowest 50% of atoms held and Al and Rh outermost. In rev-vdW-DF2 it had the lowest surface energy of 8 endings of 5 low-index faces that aren't polar, each in its smallest cell, at chemical potentials midway between those of the film's equilibria with its two neighbouring solids. In rev-vdW-DF2's tests of this slab with Cl, CO and an adatom, a finer k-mesh than the energies' moved an energy of adsorption by up to 0.04 eV (2.3%), a wider cell (where the site was the same) by 0.009 eV (0.5%), and more held layers by 0.06 eV (3.7%), where the percentages are of those energies' mean size.", "method": "Plane-wave PAW DFT in our DFT code. rev-vdW-DF2 made the structures and vibrations, from starts that learned potentials proposed, and r²SCAN+rVV10, optB88-vdW and RPBE are single points on those structures. optB88-vdW is close kin to rev-vdW-DF2, so their agreement shows little. RPBE has no dispersion, so it binds large fragments too weakly, to the slab and to each other. A star marks what is adsorbed. Energies are electronic, with no zero-point energy unless they say so. PET-MAD ran with D3 dispersion. The slab is Al32Rh32, with its lowest 32 atoms held, in a cell of 1.01 nm² by 25 Å, with a dipole correction. Its k-mesh is 2×2 shifted for structures and 3×3 for energies, which are extrapolated from a Gaussian smearing of 0.2 eV. Each energy had a search for lower electronic states. rev-vdW-DF2's also tested for a magnet, and the other methods have spin only where it found one. In a bond or a structure the slab's atoms are marked (s) and the layer's (l), and z is from the slab's highest atom under the layer alone. Atoms count as bonded within 1.22 times the sum of their covalent radii plus 0.1 Å, and hollows of different stacking aren't told apart. Wavenumbers are with the slab held still, so by the reduced mass the stretch of a bond to one of its atoms is too low, by up to about half where that atom is much the lighter. The layer is held still too, so the stretch of a heavy atom's bond to one of its light atoms can be several times too low. The layer serves as the surface. Its atoms stay near their places in the lowest arrangement found in which all touch the slab, and none of the slab's moves by over about 1.8 Å. Each energy is taken against that layer alone. Whatever the equation names is added to the whole layer. Whether such a layer would form, or last at a process's temperature, isn't tested here.", "the_layer_alone_in_rev-vdW-DF2": {"copies_by_their_bonds": {"Al to 2 Al and 2 Rh": 4, "Al to 1 Al and 1 Rh": 2, "Al to 2 Al and 1 Rh": 2, "Al to 1 Al and 2 Rh": 2}, "contacts_of_bonding_length_between_copies": {"Al–Al": 20}}, "known_errors": ["Against 9 binding energies of H, O and small molecules on Ru, Rh and Ir, derived from measurements, the mean absolute error was 0.33 eV (29% of the mean size) in rev-vdW-DF2, 0.49 (43%) in r²SCAN+rVV10, 0.33 (29%) in optB88-vdW and 0.29 (25%) in RPBE. In rev-vdW-DF2, all of them were too strong. RPBE's error is mostly that of NH₃ and two alkanes, which it binds too weakly or not at all. In rev-vdW-DF2, 7 differences between them of over 0.2 eV (0.61 on average) were 25% off, and 100% had the right sign. So rev-vdW-DF2 missed our pass mark (0.2 eV and 25%, with differences under 50% off and 85% right in sign). Trends between faces are barely tested. No measured case had a halogen, a precursor or a large ligand, or was on Mo or a compound.", "In all 26 whole reactions that were checked against tabulated enthalpies (of metal halides, carbonyls and RuO₄), all four methods put the way from the gaseous precursor to the film too far uphill, by a mean 1.6 to 1.9 eV a molecule (47% to 57% of the mean size). Their spread doesn't show this error, and how it's shared among the steps is unknown.", "That check is of clean faces. Among spectators only two values were checked, water's binding among O on Ru and CO's barrier to burning among O on Rh (with 0.44 of a layer, against the measured 0.5), and the mean absolute error was 0.18 eV (20% of the mean size) in rev-vdW-DF2, 0.33 (37%) in r²SCAN+rVV10, 0.18 (21%) in optB88-vdW and 0.27 (30%) in RPBE. These are too few for a pass.", "A lower arrangement may exist. A fragment that is no step's reactant has seldom had such a start.", "Of 161 random states and tops on covered faces, a search twice as long from another seed found one lower by over 0.1 eV for 29 (18%), by 1.12 eV at most, and only a higher one for 25. It found one for 1 of the 2 that had none.", "In 14 random cases with no spin in the narrower cells, VASP's r²SCAN+rVV10 gave the saddles' heights over their two ends within 0.008 eV of this program's on average (1.0% of their mean size), and 0.04 eV at worst."], "search": "The learned potential PET-MAD relaxed 112 starts, and then 64 changes to the lowest. Another learned potential relaxed the lowest again, with more starts. DFT relaxed 2 of the proposed structures.", "reaction": "Al(solid) + 2 CH4(g) → Al(CH3)2* + H2(g)", "its_energy_eV": {"covered": {"rev-vdW-DF2": 0.25, "r²SCAN+rVV10": 0.15, "optB88-vdW": 0.19, "RPBE": 1.09, "range": "0.94 eV, 224% of their mean size (0.10 eV without RPBE)", "signs": "agree"}, "clean": {"rev-vdW-DF2": -0.13, "r²SCAN+rVV10": -0.23, "optB88-vdW": -0.2, "RPBE": 0.62}}, "rise_from_the_clean_face_eV": {"rev-vdW-DF2": 0.38, "r²SCAN+rVV10": 0.38, "optB88-vdW": 0.39, "RPBE": 0.47, "range": "0.09 eV, 22% of their mean size (0.01 eV without RPBE)", "signs": "agree"}, "in_rev-vdW-DF2": {"bonded": "Al to 3 Al and 2 Rh; C to 1 Al", "bonded_on_the_clean_face": "Al to 2 Al and 2 Rh; C to 1 Rh", "bonds_to_the_slab_Å": {"Al1–Rh(s)": [2.62, 2.76], "Al1–Al(l)": [2.85, 2.98], "Al1–Al(s)": [2.91], "C2–Al(l)": [2.55]}, "own_bonds_Å": {"Al1–C2": 2.06, "C2–H3": 1.1, "C2–H4": 1.12, "C2–H5": 1.11, "Al1–C6": 2.03, "C6–H7": 1.1, "C6–H8": 1.1, "C6–H9": 1.11}, "bader_charge_e": 0.33, "bader_charges_e": {"Al1": 1.91, "C2": -0.72, "H3": 0.03, "H4": -0.09, "H5": -0.05, "C6": -0.69, "H7": -0.03, "H8": -0.01, "H9": -0.02}, "work_function_eV": {"the_layer_alone": 4.29, "with_it": 4.18}, "wavenumbers_cm-1": "74 104 131 157 168 193 225 247 303 487 517 557 594 654 732 999 1157 1377 1380 1396 1397 2743 2880 2897 2951 2987 2991", "structure_Å": "Al1 0.00 0.00 2.27; C2 1.29 -1.35 3.16; H3 1.16 -1.42 4.25; H4 2.30 -0.89 3.01; H5 1.16 -2.36 2.74; C6 -0.51 1.07 3.92; H7 -1.04 2.02 3.73; H8 -1.11 0.49 4.65; H9 0.45 1.31 4.43; Al(s) 1.23 -1.14 -0.11; Rh(s) 0.41 1.30 0.03; Rh(s) -1.36 -1.13 0.16; Al(l) 1.54 2.52 1.89; Al(l) -2.82 -0.41 2.32; Al(l) 3.17 -2.48 1.87"}, "run_times": ["a search for a fragment's layers with the learned potential PET-MAD (84 atoms): 952 s on 16 vCPUs (AMD EPYC).", "anneals by molecular dynamics, and relaxations with a learned potential, and not DFT (74 atoms): 125 s on one shared H100.", "relaxations with a learned potential, and not DFT, 2 runs (74 to 83 atoms): 1 to 23 s each on one shared H100.", "rev-vdW-DF2 relaxation of a slab in our DFT code, 7 runs (74 to 83 atoms): 41 to 85 s each on 16 vCPUs (AMD EPYC, Intel Xeon).", "rev-vdW-DF2 single point on a slab in our DFT code, with a search for lower electronic states, 4 runs (74 to 83 atoms): 18 to 214 s each on 16 vCPUs (AMD EPYC).", "a search for a fragment's poses with the learned potential PET-MAD (83 atoms): 520 s on 16 vCPUs (AMD EPYC).", "r²SCAN+rVV10 single point on a slab in our DFT code, with a search for lower electronic states, 2 runs (74 to 83 atoms): 104 to 114 s each on 16 vCPUs (AMD EPYC).", "optB88-vdW single point on a slab in our DFT code, with a search for lower electronic states, 2 runs (74 to 83 atoms): 40 to 53 s each on 16 vCPUs (AMD EPYC).", "RPBE single point on a slab in our DFT code, with a search for lower electronic states, 2 runs (74 to 83 atoms): 25 to 167 s each on 16 vCPUs (AMD EPYC, Intel Xeon).", "rev-vdW-DF2 force constants of an adsorbate by finite differences in our DFT code, 2 runs (83 atoms): 337 to 807 s each on 16 vCPUs (AMD EPYC, Intel Xeon)."]}